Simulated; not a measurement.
{"material": "A free film of monoclinic (P2₁/c) HfO2 with (010) faces, 6 layers of cations thick, at its crystal's own lattice, with 1 × (HF taken up) on each face of the cell", "series": ["A free film of monoclinic (P2₁/c) HfO2 with (010) faces, 6 layers of cations thick, at its crystal's own lattice, with both faces ended alike. What changes is the ending.", "A free film of HfO2 with faces that come from the fluorite cube's {100}, 6 layers of cations thick, at its crystal's own lattice, with 1 × (HF taken up) on each face of the cell. What changes is the phase and its face.", "A free film of a compound in the phase monoclinic (P2₁/c) with (010) faces, 6 layers of cations thick, at its crystal's own lattice, with 1 × (HF taken up) on each face of the cell. What changes is the compound.", "A free film of monoclinic (P2₁/c) HfO2 with (010) faces, 6 layers of cations thick, at its crystal's own lattice, with n × (HF taken up) on each face of the cell. What changes is the number n."], "method": "Plane-wave PAW DFT in VASP 6.6.1, with static nuclei and a 600 eV cutoff, on a neutral periodic film of Hf12O24F2H2 with 14 Å of vacuum and a dipole correction. It was cut from the crystal's r²SCAN+rVV10 structure (indexed on a cell of 5.087, 5.183 and 5.249 Å at 90.0°, 99.3° and 90.0°), with a face of 5.087 × 5.249 Å at 80.7°. Energies are on a 2×2 k-mesh that is shifted off Γ. Levels are on a 2×2 one with Γ, which can miss a band's edge, and so are HSE06's energies, as differences from r²SCAN+rVV10's. One-shot HSE06 is HSE06's energy and levels on r²SCAN+rVV10's orbitals, without self-consistency. There is no vibrational energy, substrate or electrode. The learned potential PET-MAD, with an electrostatic term of ours, relaxed 580 arrangements of a face on 2 cuts of the crystal, with the inside held, and then 46 whole films. With its steps, r²SCAN+rVV10 relaxed 3 structures, and this is the lowest that keeps the phase. The others ended +0.12 and +0.22 eV from it. No larger cell was searched, and no other phase unless the film fell into it. Every atom was free, with no symmetry. The other functionals' values are single points on that structure and on its crystal's. By our own marks, a film keeps its phase if at most a twentieth of its middle layers' bonds break, as few are new, and as vectors they lie within 0.42 Å of the crystal's on average. A bond that moves by over 1.2 Å counts as broken.", "known_errors": ["We have no measured energy for this sort of ending.", "The crystals' ionisation energies in HSE06, one-shot or self-consistent, against 9 from photoemission on oxides and GaN: 7% off on average (our mark is 10%), and 3 are too large in size; the changes between them are 71% off (mark 50%), and 24 of 27 go the right way. This missed our marks.", "A search with twice the effort, from another seed, found a lower form, by over 0.02 J/m², in 3 of 34 films with an ending or moved ions that keep their phase. The largest gain was 0.09 J/m², or 8% of their mean surface energy.", "The records give the forms so found, but a film with no such start may have missed as much.", "With hydrogen on the faces, the levels depend on which of several nearly tied arrangements is lowest. In 33 of our first 94 watered films with several forms, those within 0.1 eV of each other differed by over 0.5 eV in the vacuum's step, and by up to 1.9 eV, or 30% of an ionisation energy.", "In PBEsol, Quantum ESPRESSO's energies for each area differ from VASP's by 1.1% on average, in 82 of our bare films.", "On average over the 348 of our bare HfO2 films that had both, one-shot HSE06 differs from self-consistent HSE06 by 0.3% in the energy for each area, +0.05 eV (+0.6%) in the ionisation energy and +0.13 eV (+2.5%) in the gap.", "Another code, our DFT code, with its own PAW files, puts the polar, antipolar and tetragonal crystals' r²SCAN+rVV10 energies over the monoclinic's within 2.1 meV per cation of VASP's, and within 3.5%."], "thickness_at_the_crystal's_density_nm": 1.55, "r²SCAN+rVV10_phase": "Of the 42 bonds that its middle has as cut, it has broken 0, and it has made 0 new. As vectors they lie 0.03 Å from the crystal's. The coordination there is 6.8. So it keeps its phase.", "energies": {"about": "The film's energy over that of its crystal and the gases, for the area of its two faces, so it's their mean. The cell takes up 2 HF, as free molecules at 0 K.", "surface_energy_J_per_m2": {"r²SCAN+rVV10": 0.518, "r²SCAN": 0.347, "PBEsol": 0.345, "LDA": 0.351, "one-shot HSE06": 0.346, "HSE06": 0.343, "spread_as_percent_of_the_main_value": 34}, "the_compound's_usual_phase": "monoclinic (P2₁/c)", "the_film's_energy_over_that_phase's_crystal_and_the_gases_meV_per_cation": {"r²SCAN+rVV10": 142.1, "r²SCAN": 95.2, "PBEsol": 94.6, "LDA": 96.2, "one-shot HSE06": 94.8, "HSE06": 93.9}, "coverage": "3.80 × (HF taken up) per nm²", "energy_of_the_change_from_the_bare_film_eV": {"for": "each (HF taken up)", "r²SCAN+rVV10": -2.101, "r²SCAN": -2.0, "PBEsol": -1.863, "LDA": -2.272, "one-shot HSE06": -1.787, "HSE06": -1.79, "methods_agree_on_the_sign": "yes"}}, "r²SCAN+rVV10_stress": {"about": "The film's stress beyond its crystal's, as the mean of its two faces. It's positive where a face would shrink, and x is along the cell's first axis.", "surface_stress_N_per_m": {"xx": 0.87, "yy": 1.83, "xy": -1.62}}, "levels_eV": {"the_top's_vacuum_over_the_bottom's": {"r²SCAN+rVV10": 0.0, "r²SCAN": 0.0, "PBEsol": 0.0, "LDA": 0.0, "HSE06": 0.0}, "about_the_edges": "Against the vacuum beside each face. The film's own edges are its last filled and first empty levels, wherever in the film they lie. The crystal's edges are those of the bulk, placed by the mean potential at the middle layers' cations, so they leave out surface states and confinement.", "the_film's_own_edges": {"r²SCAN+rVV10": {"top": {"ionisation_energy": 7.88, "electron_affinity": 3.14}, "bottom": {"ionisation_energy": 7.89, "electron_affinity": 3.15}, "gap": 4.74}, "one-shot HSE06": {"top": {"ionisation_energy": 8.65, "electron_affinity": 2.67}, "bottom": {"ionisation_energy": 8.65, "electron_affinity": 2.68}, "gap": 5.98}, "HSE06": {"top": {"ionisation_energy": 8.65, "electron_affinity": 2.79}, "bottom": {"ionisation_energy": 8.66, "electron_affinity": 2.79}, "gap": 5.86}}, "the_crystal's_edges": {"r²SCAN+rVV10": {"top": {"ionisation_energy": 7.87, "electron_affinity": 3.32}, "bottom": {"ionisation_energy": 7.87, "electron_affinity": 3.32}, "gap": 4.55}, "one-shot HSE06": {"top": {"ionisation_energy": 8.61, "electron_affinity": 2.85}, "bottom": {"ionisation_energy": 8.61, "electron_affinity": 2.86}, "gap": 5.75}, "HSE06": {"top": {"ionisation_energy": 8.63, "electron_affinity": 2.97}, "bottom": {"ionisation_energy": 8.63, "electron_affinity": 2.97}, "gap": 5.66}}, "change_in_the_crystal's_ionisation_energy_from_the_bare_film_as_the_faces'_mean": {"r²SCAN+rVV10": -0.4, "one-shot HSE06": -0.39, "HSE06": -0.39, "methods_agree_on_the_sign": "yes"}}, "r²SCAN+rVV10_structure": {"about": "Coordinations are Hoppe's effective ones, with their weighted bond lengths. An anion's charge is Bader's, with its hydrogens'. A face's anions are those down to 1.2 Å under its outer layer of cations.", "space_group_within_0.05_A": "Pc", "its_cut_leaves_two_like_faces": true, "the_crystal": {"coordination": 6.8, "bond_A": 2.125, "bader_charge_e": 2.65, "anions": ["4 O on 3 cations at 2.08 Å, -1.30 e", "4 O on 4 cations at 2.19 Å, -1.35 e"]}, "layers_of_cations_from_the_top": {"coordination": [6.2, 6.7, 6.8, 6.8, 6.7, 6.2], "bond_A": [2.101, 2.123, 2.125, 2.125, 2.123, 2.101], "bader_charge_e": [2.66, 2.65, 2.65, 2.65, 2.65, 2.66]}, "spacings_between_them_A": [2.593, 2.6, 2.588, 2.599, 2.593], "their_changes_from_the_crystal's_percent": [0.1, 0.3, -0.1, 0.3, 0.1], "each_face's_anions_and_any_foreign_ones_inside": {"top": ["1 F on 2 cations at 2.10 Å, -0.74 e", "1 O on 2 cations at 2.00 Å, -1.24 e", "1 O on 3 cations at 2.13 Å, -1.31 e", "1 OH on 2 cations at 2.14 Å, -0.67 e"], "bottom": ["1 F on 2 cations at 2.10 Å, -0.74 e", "1 O on 2 cations at 2.00 Å, -1.24 e", "1 O on 3 cations at 2.13 Å, -1.31 e", "1 OH on 2 cations at 2.14 Å, -0.67 e"]}, "cell_A": [[5.087, 0.0, 0.0], [0.849, 5.18, 0.0], [0.0, 0.0, 29.7]], "fractional_positions": {"H": "0.1578 0.2600 0.7642; 0.1577 0.7599 0.2358", "F": "0.5589 0.9639 0.7587; 0.5587 0.4637 0.2413", "O": "0.4430 0.4732 0.7536; 0.0483 0.1412 0.7515; 0.9170 0.8240 0.6949; 0.4448 0.0281 0.6744; 0.4473 0.5325 0.6714; 0.9271 0.3346 0.6607; 0.0751 0.6634 0.6031; 0.5531 0.9847 0.5898; 0.5561 0.4845 0.5847; 0.0744 0.1637 0.5713; 0.9269 0.8363 0.5163; 0.4470 0.5208 0.5008; 0.4470 0.0208 0.4991; 0.9269 0.3363 0.4836; 0.0743 0.6637 0.4287; 0.5561 0.9844 0.4152; 0.5530 0.4847 0.4102; 0.0751 0.1633 0.3968; 0.9270 0.8345 0.3393; 0.4472 0.0324 0.3285; 0.4446 0.5280 0.3255; 0.9168 0.3239 0.3051; 0.0481 0.6410 0.2484; 0.4425 0.9730 0.2464", "Hf": "0.2830 0.7942 0.7226; 0.6950 0.2290 0.7142; 0.7306 0.7120 0.6386; 0.2745 0.2958 0.6236; 0.2807 0.7936 0.5508; 0.7245 0.2102 0.5363; 0.7245 0.7102 0.4636; 0.2807 0.2935 0.4492; 0.2743 0.7957 0.3763; 0.7304 0.2119 0.3614; 0.6948 0.7288 0.2858; 0.2827 0.2940 0.2774"}}, "run_times": ["a crystal's r²SCAN+rVV10 relaxation in VASP, with steps from PET-MAD (12 atoms): 473 s on 16 vCPUs (AMD EPYC).", "a search of the faces with the learned potential PET-MAD, 6 runs (36 to 40 atoms): 112 to 227 s each on 16 vCPUs (AMD EPYC, Intel Xeon).", "a film's r²SCAN+rVV10 relaxation in VASP, with steps from PET-MAD, 4 runs (36 to 40 atoms): 463 to 751 s each on 16 vCPUs (AMD EPYC, Intel Xeon).", "relaxations with the learned potential PET-MAD, 4 runs (36 to 40 atoms): 17 to 32 s each on 8 vCPUs (AMD EPYC, Intel Xeon).", "a film's single points in VASP, in r²SCAN+rVV10, r²SCAN, PBEsol and the LDA, with Bader's charges by critic2, 2 runs (36 to 40 atoms): 480 to 526 s each on 16 vCPUs (AMD EPYC, Intel Xeon).", "a film's one-shot HSE06 single point in VASP, after one in r²SCAN+rVV10, 2 runs (36 to 40 atoms): 325 to 367 s each on 16 vCPUs (AMD EPYC, Intel Xeon).", "a film's HSE06 single point in VASP, after one in r²SCAN+rVV10, 2 runs (36 to 40 atoms): 1,973 to 2,075 s each on 32 vCPUs (Intel Xeon).", "a crystal's single points in VASP, in r²SCAN+rVV10, r²SCAN, PBEsol and the LDA, with Bader's charges by critic2 (12 atoms): 205 s on 8 vCPUs (AMD EPYC).", "a crystal's one-shot HSE06 single point in VASP, after one in r²SCAN+rVV10, 2 runs (12 atoms): 109 to 135 s each on 8 vCPUs (AMD EPYC).", "a crystal's HSE06 single point in VASP, after one in r²SCAN+rVV10 (12 atoms): 406 s on 16 vCPUs (Intel Xeon).", "a crystal's single points in VASP, in r²SCAN+rVV10, r²SCAN, PBEsol and the LDA, with Bader's charges by critic2 (12 atoms): 176 s on 16 vCPUs (AMD EPYC).", "a crystal's HSE06 single point in VASP, after one in r²SCAN+rVV10 (12 atoms): 583 s on 32 vCPUs (AMD EPYC).", "a molecule's r²SCAN+rVV10 relaxation in VASP, and its single points in the other functionals (2 atoms): 496 s on 16 vCPUs (AMD EPYC)."]}